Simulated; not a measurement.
{"series": "A free film of a compound in the phase polar orthorhombic (Pca2₁) with (110) faces, 8 layers of cations thick, at its crystal's own lattice, with 1 × (HF taken up) on each face of the cell", "what_changes": "the compound", "about": "These values are gathered from the members' own records, and the series may have further members that aren't given here. A pair of members is compared in the methods that have both. The methods disagree on it if two put it in opposite orders, each by more than any stated margin, and it's otherwise too close to tell if one is within that margin. Signs are counted likewise. A percentage is null where the mean size is within the margin. Agreement between methods doesn't show that they're right.", "quantities": [{"quantity": "the mean surface energy of its two faces, against free HF at 0 K, in J/m²", "methods_and_checks": ["Single points, in VASP unless another code is named, on r²SCAN+rVV10 structures that the learned potential PET-MAD searched, at 0 K with static nuclei. One-shot HSE06 is HSE06's energy and levels on r²SCAN+rVV10's orbitals, without self-consistency. It hasn't been checked against measurements. A search with twice the effort, from another seed, found a lower form, by over 0.02 J/m², in 3 of 34 films with an ending or moved ions that keep their phase. The largest gain was 0.09 J/m², or 8% of their mean surface energy. The records give the forms so found, but a film with no such start may have missed as much."], "members": [{"member": "HfO2", "r²SCAN+rVV10": 0.76, "r²SCAN": 0.546, "PBEsol": 0.507, "LDA": 0.59, "one-shot HSE06": 0.46, "HSE06": 0.455}, {"member": "ZrO2", "r²SCAN+rVV10": 0.671, "r²SCAN": 0.475, "PBEsol": 0.439, "LDA": 0.523, "one-shot HSE06": 0.4, "HSE06": 0.397}, {"member": "Hf0.5Zr0.5O2", "r²SCAN+rVV10": 0.715, "r²SCAN": 0.51, "PBEsol": 0.472, "LDA": 0.555, "one-shot HSE06": 0.428, "HSE06": 0.424}], "agreement": {"margin": 0.02, "all methods": {"on_each_member's_sign": {"agree": 3, "disagree": 0}, "on_each_pair's_order": {"agree": 3, "disagree": 0}}, "r²SCAN against r²SCAN+rVV10": {"on_each_member's_sign": {"agree": 3, "disagree": 0}, "on_each_pair's_order": {"agree": 3, "disagree": 0}, "mean_difference": -0.205, "mean_absolute_difference_as_percent_of_the_mean_size": 28.7, "mean_absolute_difference_in_changes_between_members_as_percent_of_their_mean_size": 20.2}, "PBEsol against r²SCAN+rVV10": {"on_each_member's_sign": {"agree": 3, "disagree": 0}, "on_each_pair's_order": {"agree": 3, "disagree": 0}, "mean_difference": -0.243, "mean_absolute_difference_as_percent_of_the_mean_size": 33.9, "mean_absolute_difference_in_changes_between_members_as_percent_of_their_mean_size": 23.6}, "LDA against r²SCAN+rVV10": {"on_each_member's_sign": {"agree": 3, "disagree": 0}, "on_each_pair's_order": {"agree": 3, "disagree": 0}, "mean_difference": -0.159, "mean_absolute_difference_as_percent_of_the_mean_size": 22.3, "mean_absolute_difference_in_changes_between_members_as_percent_of_their_mean_size": 24.7}, "one-shot HSE06 against r²SCAN+rVV10": {"on_each_member's_sign": {"agree": 3, "disagree": 0}, "on_each_pair's_order": {"agree": 3, "disagree": 0}, "mean_difference": -0.286, "mean_absolute_difference_as_percent_of_the_mean_size": 40.0, "mean_absolute_difference_in_changes_between_members_as_percent_of_their_mean_size": 32.6}, "HSE06 against r²SCAN+rVV10": {"on_each_member's_sign": {"agree": 3, "disagree": 0}, "on_each_pair's_order": {"agree": 3, "disagree": 0}, "mean_difference": -0.29, "mean_absolute_difference_as_percent_of_the_mean_size": 40.5, "mean_absolute_difference_in_changes_between_members_as_percent_of_their_mean_size": 34.8}}}, {"quantity": "the film's energy over the compound's usual crystal, against free HF at 0 K, in meV per cation", "methods_and_checks": ["Single points, in VASP unless another code is named, on r²SCAN+rVV10 structures that the learned potential PET-MAD searched, at 0 K with static nuclei. One-shot HSE06 is HSE06's energy and levels on r²SCAN+rVV10's orbitals, without self-consistency. It hasn't been checked against measurements. A search with twice the effort, from another seed, found a lower form, by over 0.02 J/m², in 3 of 34 films with an ending or moved ions that keep their phase. The largest gain was 0.09 J/m², or 8% of their mean surface energy. The records give the forms so found, but a film with no such start may have missed as much."], "members": [{"member": "HfO2", "r²SCAN+rVV10": 261.1, "r²SCAN": 217.2, "PBEsol": 204.2, "LDA": 216.5, "one-shot HSE06": 202.9, "HSE06": 202.0}, {"member": "ZrO2", "r²SCAN+rVV10": 229.2, "r²SCAN": 187.8, "PBEsol": 179.6, "LDA": 191.8, "one-shot HSE06": 178.4, "HSE06": 177.9}, {"member": "Hf0.5Zr0.5O2", "r²SCAN+rVV10": 244.6, "r²SCAN": 201.9, "PBEsol": 191.5, "LDA": 203.2, "one-shot HSE06": 189.6, "HSE06": 188.8}], "agreement": {"margin": 3.0, "all methods": {"on_each_member's_sign": {"agree": 3, "disagree": 0}, "on_each_pair's_order": {"agree": 3, "disagree": 0}}, "r²SCAN against r²SCAN+rVV10": {"on_each_member's_sign": {"agree": 3, "disagree": 0}, "on_each_pair's_order": {"agree": 3, "disagree": 0}, "mean_difference": -42.7, "mean_absolute_difference_as_percent_of_the_mean_size": 17.4, "mean_absolute_difference_in_changes_between_members_as_percent_of_their_mean_size": 7.8}, "PBEsol against r²SCAN+rVV10": {"on_each_member's_sign": {"agree": 3, "disagree": 0}, "on_each_pair's_order": {"agree": 3, "disagree": 0}, "mean_difference": -53.2, "mean_absolute_difference_as_percent_of_the_mean_size": 21.7, "mean_absolute_difference_in_changes_between_members_as_percent_of_their_mean_size": 22.9}, "LDA against r²SCAN+rVV10": {"on_each_member's_sign": {"agree": 3, "disagree": 0}, "on_each_pair's_order": {"agree": 3, "disagree": 0}, "mean_difference": -41.1, "mean_absolute_difference_as_percent_of_the_mean_size": 16.8, "mean_absolute_difference_in_changes_between_members_as_percent_of_their_mean_size": 22.6}, "one-shot HSE06 against r²SCAN+rVV10": {"on_each_member's_sign": {"agree": 3, "disagree": 0}, "on_each_pair's_order": {"agree": 3, "disagree": 0}, "mean_difference": -54.7, "mean_absolute_difference_as_percent_of_the_mean_size": 22.3, "mean_absolute_difference_in_changes_between_members_as_percent_of_their_mean_size": 23.2}, "HSE06 against r²SCAN+rVV10": {"on_each_member's_sign": {"agree": 3, "disagree": 0}, "on_each_pair's_order": {"agree": 3, "disagree": 0}, "mean_difference": -55.4, "mean_absolute_difference_as_percent_of_the_mean_size": 22.6, "mean_absolute_difference_in_changes_between_members_as_percent_of_their_mean_size": 24.5}}}, {"quantity": "the film's gap, in eV", "methods_and_checks": ["Single points, in VASP unless another code is named, on r²SCAN+rVV10 structures that the learned potential PET-MAD searched, at 0 K with static nuclei. One-shot HSE06 is HSE06's energy and levels on r²SCAN+rVV10's orbitals, without self-consistency. The crystals' ionisation energies in HSE06, one-shot or self-consistent, against 9 from photoemission on oxides and GaN: 7% off on average (our mark is 10%), and 3 are too large in size; the changes between them are 71% off (mark 50%), and 24 of 27 go the right way. This missed our marks. A search with twice the effort, from another seed, found a lower form, by over 0.02 J/m², in 3 of 34 films with an ending or moved ions that keep their phase. The largest gain was 0.09 J/m², or 8% of their mean surface energy. The records give the forms so found, but a film with no such start may have missed as much. With hydrogen on the faces, the levels depend on which of several nearly tied arrangements is lowest. In 33 of our first 94 watered films with several forms, those within 0.1 eV of each other differed by over 0.5 eV in the vacuum's step, and by up to 1.9 eV, or 30% of an ionisation energy. One-shot gaps are wider than self-consistent ones by 10% in TiO2, 32% in CeO2, and within 5% of them in our other compounds that had both."], "members": [{"member": "HfO2", "r²SCAN+rVV10": 4.77, "one-shot HSE06": 5.99, "HSE06": 5.87}, {"member": "ZrO2", "r²SCAN+rVV10": 4.37, "one-shot HSE06": 5.6, "HSE06": 5.5}, {"member": "Hf0.5Zr0.5O2", "r²SCAN+rVV10": 4.49, "one-shot HSE06": 5.74, "HSE06": 5.64}], "agreement": {"margin": 0.05, "all methods": {"on_each_member's_sign": {"agree": 3, "disagree": 0}, "on_each_pair's_order": {"agree": 3, "disagree": 0}}, "one-shot HSE06 against r²SCAN+rVV10": {"on_each_member's_sign": {"agree": 3, "disagree": 0}, "on_each_pair's_order": {"agree": 3, "disagree": 0}, "mean_difference": 1.23, "mean_absolute_difference_as_percent_of_the_mean_size": 27.1, "mean_absolute_difference_in_changes_between_members_as_percent_of_their_mean_size": 7.5}, "HSE06 against r²SCAN+rVV10": {"on_each_member's_sign": {"agree": 3, "disagree": 0}, "on_each_pair's_order": {"agree": 3, "disagree": 0}, "mean_difference": 1.13, "mean_absolute_difference_as_percent_of_the_mean_size": 24.8, "mean_absolute_difference_in_changes_between_members_as_percent_of_their_mean_size": 12.5}}}, {"quantity": "the crystal's ionisation energy through the film's faces, as their mean, in eV", "methods_and_checks": ["Single points, in VASP unless another code is named, on r²SCAN+rVV10 structures that the learned potential PET-MAD searched, at 0 K with static nuclei. One-shot HSE06 is HSE06's energy and levels on r²SCAN+rVV10's orbitals, without self-consistency. The crystals' ionisation energies in HSE06, one-shot or self-consistent, against 9 from photoemission on oxides and GaN: 7% off on average (our mark is 10%), and 3 are too large in size; the changes between them are 71% off (mark 50%), and 24 of 27 go the right way. This missed our marks. A search with twice the effort, from another seed, found a lower form, by over 0.02 J/m², in 3 of 34 films with an ending or moved ions that keep their phase. The largest gain was 0.09 J/m², or 8% of their mean surface energy. The records give the forms so found, but a film with no such start may have missed as much. With hydrogen on the faces, the levels depend on which of several nearly tied arrangements is lowest. In 33 of our first 94 watered films with several forms, those within 0.1 eV of each other differed by over 0.5 eV in the vacuum's step, and by up to 1.9 eV, or 30% of an ionisation energy. One-shot gaps are wider than self-consistent ones by 10% in TiO2, 32% in CeO2, and within 5% of them in our other compounds that had both."], "members": [{"member": "HfO2", "r²SCAN+rVV10": 7.65, "one-shot HSE06": 8.4, "HSE06": 8.42}, {"member": "ZrO2", "r²SCAN+rVV10": 7.53, "one-shot HSE06": 8.27, "HSE06": 8.29}, {"member": "Hf0.5Zr0.5O2", "r²SCAN+rVV10": 7.6, "one-shot HSE06": 8.35, "HSE06": 8.37}], "agreement": {"margin": 0.05, "all methods": {"on_each_member's_sign": {"agree": 3, "disagree": 0}, "on_each_pair's_order": {"agree": 2, "disagree": 0, "too_close_to_tell": 1}}, "one-shot HSE06 against r²SCAN+rVV10": {"on_each_member's_sign": {"agree": 3, "disagree": 0}, "on_each_pair's_order": {"agree": 2, "disagree": 0, "too_close_to_tell": 1}, "mean_difference": 0.747, "mean_absolute_difference_as_percent_of_the_mean_size": 9.8, "mean_absolute_difference_in_changes_between_members_as_percent_of_their_mean_size": 8.3}, "HSE06 against r²SCAN+rVV10": {"on_each_member's_sign": {"agree": 3, "disagree": 0}, "on_each_pair's_order": {"agree": 2, "disagree": 0, "too_close_to_tell": 1}, "mean_difference": 0.767, "mean_absolute_difference_as_percent_of_the_mean_size": 10.1, "mean_absolute_difference_in_changes_between_members_as_percent_of_their_mean_size": 8.3}}}, {"quantity": "the energy of the change from the bare film, against free HF at 0 K, in eV for each (HF taken up)", "methods_and_checks": ["Single points, in VASP unless another code is named, on r²SCAN+rVV10 structures that the learned potential PET-MAD searched, at 0 K with static nuclei. One-shot HSE06 is HSE06's energy and levels on r²SCAN+rVV10's orbitals, without self-consistency. It hasn't been checked against measurements. A search with twice the effort, from another seed, found a lower form, by over 0.02 J/m², in 3 of 34 films with an ending or moved ions that keep their phase. The largest gain was 0.09 J/m², or 8% of their mean surface energy. The records give the forms so found, but a film with no such start may have missed as much."], "members": [{"member": "HfO2", "r²SCAN+rVV10": -2.991, "r²SCAN": -2.906, "PBEsol": -2.677, "LDA": -2.922, "one-shot HSE06": -2.759, "HSE06": -2.755}, {"member": "ZrO2", "r²SCAN+rVV10": -2.818, "r²SCAN": -2.734, "PBEsol": -2.523, "LDA": -2.782, "one-shot HSE06": -2.625, "HSE06": -2.627}, {"member": "Hf0.5Zr0.5O2", "r²SCAN+rVV10": -2.868, "r²SCAN": -2.785, "PBEsol": -2.57, "LDA": -2.824, "one-shot HSE06": -2.676, "HSE06": -2.678}], "agreement": {"margin": 0.03, "all methods": {"on_each_member's_sign": {"agree": 3, "disagree": 0}, "on_each_pair's_order": {"agree": 3, "disagree": 0}}, "r²SCAN against r²SCAN+rVV10": {"on_each_member's_sign": {"agree": 3, "disagree": 0}, "on_each_pair's_order": {"agree": 3, "disagree": 0}, "mean_difference": 0.084, "mean_absolute_difference_as_percent_of_the_mean_size": 2.9, "mean_absolute_difference_in_changes_between_members_as_percent_of_their_mean_size": 1.2}, "PBEsol against r²SCAN+rVV10": {"on_each_member's_sign": {"agree": 3, "disagree": 0}, "on_each_pair's_order": {"agree": 3, "disagree": 0}, "mean_difference": 0.302, "mean_absolute_difference_as_percent_of_the_mean_size": 10.5, "mean_absolute_difference_in_changes_between_members_as_percent_of_their_mean_size": 11.0}, "LDA against r²SCAN+rVV10": {"on_each_member's_sign": {"agree": 3, "disagree": 0}, "on_each_pair's_order": {"agree": 3, "disagree": 0}, "mean_difference": 0.0497, "mean_absolute_difference_as_percent_of_the_mean_size": 1.7, "mean_absolute_difference_in_changes_between_members_as_percent_of_their_mean_size": 19.1}, "one-shot HSE06 against r²SCAN+rVV10": {"on_each_member's_sign": {"agree": 3, "disagree": 0}, "on_each_pair's_order": {"agree": 3, "disagree": 0}, "mean_difference": 0.206, "mean_absolute_difference_as_percent_of_the_mean_size": 7.1, "mean_absolute_difference_in_changes_between_members_as_percent_of_their_mean_size": 23.1}, "HSE06 against r²SCAN+rVV10": {"on_each_member's_sign": {"agree": 3, "disagree": 0}, "on_each_pair's_order": {"agree": 3, "disagree": 0}, "mean_difference": 0.206, "mean_absolute_difference_as_percent_of_the_mean_size": 7.1, "mean_absolute_difference_in_changes_between_members_as_percent_of_their_mean_size": 26.6}}}, {"quantity": "the mean surface stress, in N/m", "methods_and_checks": ["Single points, in VASP unless another code is named, on r²SCAN+rVV10 structures that the learned potential PET-MAD searched, at 0 K with static nuclei. One-shot HSE06 is HSE06's energy and levels on r²SCAN+rVV10's orbitals, without self-consistency. It hasn't been checked against measurements. A search with twice the effort, from another seed, found a lower form, by over 0.02 J/m², in 3 of 34 films with an ending or moved ions that keep their phase. The largest gain was 0.09 J/m², or 8% of their mean surface energy. The records give the forms so found, but a film with no such start may have missed as much."], "members": [{"member": "HfO2", "r²SCAN+rVV10": -0.57}, {"member": "ZrO2", "r²SCAN+rVV10": -0.4}, {"member": "Hf0.5Zr0.5O2", "r²SCAN+rVV10": -0.53}]}, {"quantity": "the polar shift in the film's middle, as a percentage of the crystal's", "methods_and_checks": ["Single points, in VASP unless another code is named, on r²SCAN+rVV10 structures that the learned potential PET-MAD searched, at 0 K with static nuclei. One-shot HSE06 is HSE06's energy and levels on r²SCAN+rVV10's orbitals, without self-consistency. It hasn't been checked against measurements. A search with twice the effort, from another seed, found a lower form, by over 0.02 J/m², in 3 of 34 films with an ending or moved ions that keep their phase. The largest gain was 0.09 J/m², or 8% of their mean surface energy. The records give the forms so found, but a film with no such start may have missed as much. With hydrogen on the faces, the levels depend on which of several nearly tied arrangements is lowest. In 33 of our first 94 watered films with several forms, those within 0.1 eV of each other differed by over 0.5 eV in the vacuum's step, and by up to 1.9 eV, or 30% of an ionisation energy."], "members": [{"member": "HfO2", "r²SCAN+rVV10": 95.0}, {"member": "ZrO2", "r²SCAN+rVV10": 94.0}, {"member": "Hf0.5Zr0.5O2", "r²SCAN+rVV10": 94.0}]}]}